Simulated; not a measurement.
{"formula": "Co5Ni3Al18", "space_group": "Cm", "property": "relaxed structure and formation energy", "method": {"name": "r²SCAN", "program": "dft", "known_error": "On alloys and other crystals with few anions or none in our tests, it missed measured formation enthalpies by 0.05 eV per atom and volumes by 1.5% on average. Its competing phases and elements may have used any of our builds. Put on one zero, their energies agreed within 0.13 meV per atom in nine of ten, but about one magnetic run in fifty ended in another state."}, "notes": ["A learned potential took the relaxation's first steps, and DFT finished it. No distortion of lower symmetry was looked for, except any that an order of spins or orbitals brings, so the crystal may be unstable against one.", "The hull is built from a list of measured and predicted phases of these elements, in the same method. Most of those were relaxed by a learned potential and then loosely by DFT, which in a few left the potential's cell as it was.", "In our tests the cohesive energies of 22 transition metals missed by 0.4 eV per atom on average, and a compound carries its elements' errors in proportion.", "The states at the Fermi level are averaged over about 0.1 eV.", "A label such as Co1 counts that element's sites, in the structure's order.", "The formation energy is relative to ferromagnetic fcc Co (lower in r²SCAN than its usual form), ferromagnetic fcc Ni and fcc Al.", "Our list of phases has no other structure of this formula, so none was compared.", "The relaxed crystal is itself among the listed phases, one from the Materials Project.", "r²SCAN puts the magnetic metals Cr, Fe and Co too low in energy beside many of their compounds, so one that has been made can seem unstable, most of all where that element is among its competing phases. In our tests, the formation energies of CoSb, Co₂P, Zr₂Co, HfCo₂, FeGe, FeSi and Cr₃Si lay about 0.1 to 0.2 eV per atom above measured ones, but those of Pt's alloys with Cr or Fe (CrPt₃, FePt, FePt₃ and Fe₃Pt) lay about as far below."], "values": {"formation_energy_eV_per_atom": -0.456, "energy_above_hull_meV_per_atom": 7, "cohesive_energy_eV_per_atom": 4.39, "band_gap_eV": 0.0, "states_at_fermi_level_per_eV_per_atom": 0.19, "unenhanced_sommerfeld_coefficient_mJ_per_K2_per_mol_of_atoms": 0.44, "density_g_per_cm3": 4.5, "volume_Å3_per_atom": 13.59, "magnetic_order": "none", "dimensions_of_bonding": 3, "is_polar": true, "nearest_neighbours_Å": {"Co–Al": 2.36, "Ni–Al": 2.36}, "neighbours": {"Co1, Co4 and Co5": "10 Al at 2.36 to 2.77 Å and 1 Ni at 2.77 to 2.78 Å", "Co2": "10 Al at 2.36 to 2.75 Å and 1 Co at 2.78 Å", "Co3": "8 Al at 2.36 to 2.53 Å, 1 Co at 2.78 Å and 2 Ni at 2.79 Å", "Ni1 and Ni3": "8 Al at 2.38 to 2.56 Å, 2 Ni at 2.77 Å and 1 Co at 2.77 Å", "Ni2": "8 Al at 2.36 to 2.56 Å and 3 Co (1 at 2.78 and 2 at 2.79 Å)", "Al1 and Al11": "3 Ni at 2.41 to 2.43 Å, 2 Co at 2.47 to 2.48 Å and 7 Al at 2.66 to 2.95 Å", "Al2": "3 Co (1 at 2.38 and 2 at 2.49 Å), 2 Ni at 2.43 Å and 7 Al at 2.66 to 2.97 Å", "Al3": "4 Co (1 at 2.41, 1 at 2.43 and 2 at 2.77 Å) and 9 Al at 2.63 to 2.92 Å", "Al4 and Al9": "1 Ni at 2.44 to 2.45 Å, 3 Co at 2.45 to 2.75 Å and 9 Al at 2.62 to 2.96 Å", "Al5": "3 Co (1 at 2.36 and 2 at 2.43 Å) and 7 Al at 2.59 to 2.92 Å", "Al6, Al7 and Al8": "1 Ni at 2.36 to 2.38 Å, 2 Co at 2.44 to 2.45 Å and 7 Al at 2.62 to 2.88 Å", "Al10": "1 Ni at 2.43 Å, 3 Co (1 at 2.44 and 2 at 2.76 Å) and 9 Al at 2.62 to 2.97 Å", "Al12": "4 Co (2 at 2.40 and 2 at 2.50 Å), 1 Ni at 2.43 Å and 7 Al at 2.69 to 2.89 Å", "Al13": "1 Ni at 2.39 Å, 4 Co (2 at 2.53, 1 at 2.60 and 1 at 2.67 Å) and 6 Al at 2.59 to 2.82 Å", "Al14 and Al17": "3 Ni at 2.39 to 2.56 Å, 2 Co at 2.56 to 2.64 Å and 6 Al at 2.62 to 2.92 Å", "Al15 and Al16": "2 Co at 2.36 Å (175 to 179° apart) and 8 Al at 2.67 to 2.96 Å", "Al18": "3 Co (1 at 2.39, 1 at 2.53 and 1 at 2.67 Å), 2 Ni at 2.56 Å and 6 Al at 2.64 to 2.93 Å"}, "lowest_mixture_of_other_formulas": [{"formula": "Co2Al5", "space_group": "P6_3/mmc", "share_of_atoms": 0.404, "formation_energy_eV_per_atom": -0.408, "structure_is_from": "the Materials Project"}, {"formula": "CoAl3", "space_group": "P6_3/mmc", "share_of_atoms": 0.308, "formation_energy_eV_per_atom": -0.366, "structure_is_by_analogy": true}, {"formula": "Ni2Al3", "space_group": "P-3m1", "share_of_atoms": 0.288, "formation_energy_eV_per_atom": -0.64, "structure_is_from": "the Materials Project"}], "energy_above_that_mixture_meV_per_atom": 7}, "structure": {"cell": {"a": 12.028, "b": 4.031, "c": 15.148, "beta": 105.83}, "sites": [["Co", "2a", 0, 0, 0], ["Co", "2a", 0.0005, 0, 0.5003], ["Co", "2a", 0.1815, 0, 0.4191], ["Co", "2a", 0.7744, 0, 0.2105], ["Co", "2a", 0.7744, 0, 0.7111], ["Ni", "2a", 0.1803, 0, 0.9185], ["Ni", "2a", 0.5932, 0, 0.2919], ["Ni", "2a", 0.5947, 0, 0.793], ["Al", "2a", 0.1893, 0, 0.7609], ["Al", "2a", 0.1912, 0, 0.2644], ["Al", "2a", 0.2048, 0, 0.5826], ["Al", "2a", 0.2056, 0, 0.0844], ["Al", "2a", 0.3833, 0, 0.4846], ["Al", "2a", 0.3826, 0, 0.9888], ["Al", "2a", 0.3921, 0, 0.2227], ["Al", "2a", 0.3924, 0, 0.7211], ["Al", "2a", 0.5669, 0, 0.6276], ["Al", "2a", 0.5692, 0, 0.1277], ["Al", "2a", 0.5857, 0, 0.9499], ["Al", "2a", 0.5925, 0, 0.4522], ["Al", "2a", 0.789, 0, 0.3847], ["Al", "2a", 0.7918, 0, 0.8833], ["Al", "2a", 0.88, 0, 0.6003], ["Al", "2a", 0.8881, 0, 0.1061], ["Al", "2a", 0.9827, 0, 0.8273], ["Al", "2a", 0.9838, 0, 0.3302]], "relaxed_in": "r²SCAN", "before_relaxation": {"source": "a calculated one from the Materials Project", "space_group": "Cm", "cell": {"a": 12.146, "b": 4.063, "c": 15.199, "beta": 105.88}, "sites": [["Co", "2a", 0, 0, 0], ["Co", "2a", 0.0001, 0, 0.5004], ["Co", "2a", 0.1804, 0, 0.4179], ["Co", "2a", 0.773, 0, 0.2094], ["Co", "2a", 0.7735, 0, 0.7109], ["Ni", "2a", 0.1805, 0, 0.9182], ["Ni", "2a", 0.5916, 0, 0.291], ["Ni", "2a", 0.5928, 0, 0.7923], ["Al", "2a", 0.1862, 0, 0.7593], ["Al", "2a", 0.1874, 0, 0.2619], ["Al", "2a", 0.2054, 0, 0.5817], ["Al", "2a", 0.2056, 0, 0.0838], ["Al", "2a", 0.3811, 0, 0.485], ["Al", "2a", 0.3828, 0, 0.9866], ["Al", "2a", 0.3901, 0, 0.2235], ["Al", "2a", 0.3903, 0, 0.7234], ["Al", "2a", 0.567, 0, 0.6266], ["Al", "2a", 0.5676, 0, 0.1268], ["Al", "2a", 0.5869, 0, 0.9506], ["Al", "2a", 0.5903, 0, 0.451], ["Al", "2a", 0.7891, 0, 0.3834], ["Al", "2a", 0.791, 0, 0.8823], ["Al", "2a", 0.8857, 0, 0.6045], ["Al", "2a", 0.8867, 0, 0.1051], ["Al", "2a", 0.982, 0, 0.8279], ["Al", "2a", 0.983, 0, 0.329]]}}, "notes_on_the_results": {"notes": ["No lower state came from starting with parallel or opposed spins."]}, "run_times": {"relaxation_and_ground_state": ["The learned potential PET-OMat, first guess at the structure, which DFT may not use (26 atoms): 14 s on 4 vCPUs (AMD EPYC).", "r²SCAN single point, 6 runs: from 28 s (26 atoms, 108 k-points, light settings) to 2.1 min (52 atoms, 60 k-points, spin-polarised, light settings) on 4 vCPUs, summing to 7.4 min.", "r²SCAN single point, 6 runs: from 16 s (26 atoms, 108 k-points, spin-polarised, light settings) to 98 s (52 atoms, 60 k-points, spin-polarised, light settings) on 16 vCPUs (AMD EPYC), summing to 4.9 min.", "r²SCAN single point (26 atoms, 108 k-points, spin-polarised, light settings): 4 s on one H100 GPU.", "r²SCAN relaxation (26 atoms, 120 k-points, 5 steps): 31 s on 16 vCPUs (AMD EPYC).", "r²SCAN single point with band energies (26 atoms, 144 k-points, bands at 177 k-points): 53 s on 16 vCPUs (AMD EPYC).", "Together these used 2.2 vCPU-hours and 4 s of an H100."]}}